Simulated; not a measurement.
{"formula": "La2Y3Au2", "space_group": "C2/m", "property": "relaxed structure and formation energy", "method": {"name": "r²SCAN", "program": "our DFT code", "known_error": "On alloys and other crystals with few anions or none in our tests, it missed measured formation enthalpies by 0.05 eV per atom and volumes by 1.5% on average. Its competing phases and elements may have used any of our builds. Put on one zero, their energies agreed within 0.13 meV per atom in nine of ten, but about one magnetic run in fifty ended in another state."}, "notes": ["A learned potential took the relaxation's first steps, and DFT finished it. No distortion of lower symmetry was looked for, except any that an order of spins or orbitals brings, so the crystal may be unstable against one.", "The values with spin–orbit coupling rest on a further run, with no atom moved and the spins started along c. All the others leave it out. In our tests on six compounds, our DFT code and VASP differed by 0.01 eV per atom on average in the coupling's effect on the formation energy.", "The hull is built from a list of measured and predicted phases of these elements, in the same method. Most of those were relaxed by a learned potential and then loosely by DFT, which in a few left the potential's cell as it was.", "In our tests the cohesive energies of 22 transition metals missed by 0.4 eV per atom on average, and a compound carries its elements' errors in proportion.", "The states at the Fermi level are averaged over about 0.1 eV.", "A label such as Y1 counts that element's sites, in the structure's order.", "The formation energy is relative to double hcp La, hcp Y (ferromagnetic in r²SCAN, unlike the real metal; the moments lower that metal by about 40 meV per Y atom) and fcc Au.", "Our list of phases has no other structure of this formula, so none was compared.", "r²SCAN can give a metal moments that are too large, or that the real one lacks, and can choose the wrong order."], "structure": {"cell": {"a": 12.916, "b": 3.823, "c": 9.479, "beta": 116.95}, "sites": [["La", "4i", 0.3415, 0, 0.1878], ["Y", "2a", 0, 0, 0], ["Y", "4i", 0.1151, 0, 0.4435], ["Au", "4i", 0.3397, 0, 0.7623]], "relaxed_in": "r²SCAN", "before_relaxation": {"source": "a calculated one from the Alexandria database", "space_group": "C2/m", "cell": {"a": 13.061, "b": 3.776, "c": 9.41, "beta": 116.87}, "sites": [["La", "4i", 0.3449, 0, 0.1835], ["Y", "2a", 0, 0, 0], ["Y", "4i", 0.1152, 0, 0.445], ["Au", "4i", 0.3353, 0, 0.7633]]}}, "values": {"formation_energy_eV_per_atom": -0.557, "energy_above_hull_meV_per_atom": 35, "cohesive_energy_eV_per_atom": 4.42, "band_gap_eV": 0.0, "states_at_fermi_level_per_eV_per_atom": 0.93, "unenhanced_sommerfeld_coefficient_mJ_per_K2_per_mol_of_atoms": 2.19, "density_g_per_cm3": 7.47, "volume_Å3_per_atom": 29.8, "magnetic_order": "antiferromagnetic", "kind_of_order_is_decided_in_this_method": true, "net_moment_μB_per_formula_unit": 0.0, "formation_energy_with_spin_orbit_eV_per_atom": -0.583, "band_gap_with_spin_orbit_eV": 0.0, "states_at_fermi_level_with_spin_orbit_per_eV_per_atom": 0.93, "dimensions_of_bonding": 3, "is_polar": false, "nearest_neighbours_Å": {"Y–Au": 2.96, "La–Au": 3.22}, "neighbours": {"La": "4 Au (2 at 3.22, 1 at 3.93 and 1 at 4.02 Å, the nearest two 73° apart), 7 Y at 3.77 to 3.94 Å and 4 La (2 at 3.78 and 2 at 3.82 Å)", "Y1": "4 Au at 2.96 Å, 4 Y (2 at 3.77 and 2 at 3.82 Å) and 4 La at 3.78 Å", "Y2": "3 Au (2 at 2.97 and 1 at 3.10 Å), 6 Y at 3.59 to 3.82 Å and 4 La (2 at 3.77 and 2 at 3.80 Å)", "Au": "5 Y (2 at 2.96, 2 at 2.97 and 1 at 3.10 Å), 4 La (2 at 3.22, 1 at 3.93 and 1 at 4.02 Å) and 2 Au at 3.82 Å"}, "lowest_mixture_of_other_formulas": [{"formula": "Y2Au", "space_group": "Pnma", "share_of_atoms": 0.643, "formation_energy_eV_per_atom": -0.709, "structure_is_from": "the Materials Project"}, {"formula": "La2Au", "space_group": "Pnma", "share_of_atoms": 0.214, "formation_energy_eV_per_atom": -0.632, "structure_is_from": "the Materials Project"}, {"formula": "La", "share_of_atoms": 0.143}], "energy_above_that_mixture_meV_per_atom": 35}, "run_times": {"relaxation_and_ground_state": ["The learned potential PET-MAD, first guess at the structure, which DFT may not use (7 atoms): 12 s on 4 vCPUs (Intel Xeon).", "Our DFT code, r²SCAN single point, 5 runs (7 atoms): from 12 s (144 k-points, light settings) to 64 s (144 k-points, spin-polarised, light settings) on 4 vCPUs (AMD EPYC), summing to 2.6 min.", "Our DFT code, r²SCAN single point, 14 runs (spin-polarised): from 13 s (14 atoms, 72 k-points, light settings) to 1.9 min (28 atoms, 48 k-points, light settings) on 16 vCPUs (AMD EPYC), summing to 8.9 min.", "Our DFT code, r²SCAN relaxation, 2 runs (spin-polarised): 35 s (7 atoms, 200 k-points, 6 steps) and 69 s (14 atoms, 120 k-points, 5 steps) on 16 vCPUs (AMD EPYC).", "Our DFT code, r²SCAN single point with band energies (14 atoms, 270 k-points, bands at 168 k-points, spin-polarised): 1.9 min on 16 vCPUs (AMD EPYC).", "Our DFT code, r²SCAN single point with density of states (14 atoms, 60 k-points, 480-point k-mesh for the density of states, spin-polarised): 44 s on 16 vCPUs (AMD EPYC).", "Our DFT code, r²SCAN+SOC single point with density of states (14 atoms, 60 k-points, 480-point k-mesh for the density of states): 3.8 min on 16 vCPUs (AMD EPYC).", "Together these used 4.7 vCPU-hours."]}}